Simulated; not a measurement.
{"material": "amorphous Al₃O₃N", "defect": "C in place of Al", "method": "These results are calculated by density functional theory, in the hybrid HSE06 unless a key names another functional. The film is modelled by 6 periodic cells, with no surface, which were chosen from 12 for a low energy and a wide gap. First the learned potential PET-MAD-S 1.6 quenched them from the melt at about 60 K/ps, with springs to keep hot anions from pairing. r²SCAN then aged each by keeping whichever of over 100 local disturbances lowered it, and r²SCAN+rVV10 relaxed it to zero stress. Plain r²SCAN then relaxed its atoms once more. Each site is a random Al atom of a cell. The film only relaxes about the defect, and isn't melted or annealed with it, so an impurity that was there during growth may be bonded otherwise. Our plane-wave PAW DFT code relaxed each charge at fixed volume and spin, first in r²SCAN (500 eV) from distorted starts and from the neighbouring charges' structures, and then in HSE06 (450 eV) from the best of those, at the k-point (¼, ¼, ¼), with Γ too for the band edges. Spin–orbit coupling and zero-point motion are left out. Charged cells have Kumagai and Oba's correction, and vertical levels that of Gake et al., both in our own code, with the film's dielectric constants from perturbation theory in r²SCAN, at Γ in one to three of its cells.", "known_error": "In our tests, mostly on vacancies, H and main-group guests in oxides and nitrides, a site's thermodynamic level in HSE06 moved by 0.05 eV in VASP at the same structures (root mean square), by 0.2 in a cell four times as large, and by 0.2 with 60% more starts, which moved a mean of six sites by 0.1. Most hardly moved, and a few by 1 eV or more. Those starts moved HSE06's vertical levels by 0.4 eV, and formation energies in both HSE06 and r²SCAN by 0.2, apart from two sites in Si₃N₄. Where we compared them, HSE06's gaps of such cells lay from about 1.5 eV under measured ones (SiO₂ and AlN) to about 1 over (Nb₂O₅), so whether a level near an edge is in a real film's gap isn't settled.", "check_against_measurements": "We found no measured level of an identified defect in an amorphous nitride. In HSE06, eleven vertical levels in amorphous oxides were 0.9 eV from measured absorption, photoemission and detrapping energies (root mean square), which misses our bar of 0.6, though an absorption also has the attraction that these leave out. The error in a change was 1.2 eV, against 2.1 for predicting none. HSE06's thermodynamic levels in two silicate glasses failed against redox potentials in melts: under 80% of pairs were in order, and changes were worse than predicting none. A melt compensates each charge and these cells don't, and the errors follow the defect's charge, by about 1 eV for each unit.", "definitions": "A level is the Fermi level at which two relaxed charges are equal in energy, whatever barrier lies between them. A vertical level keeps the atoms of its first charge, and has no attraction between electron and hole. Each method's edges are its own highest filled and lowest empty levels of the same cell with nothing added. They can be tail states, and they and the film's own traps can lie on the miscoordinated atoms that a fast quench leaves. U is the level at which a charge gains an electron less that at which it loses one. It is given only at sites where every carrier is on or beside the defect, and the spin on the C changes in both steps with no bond between anions made or broken, so its mean needn't be the difference of the mean levels. A carrier counts as spread if under about half of it lies in a sphere of 15 atoms' volume. So small a cell can't hold a shallow, hydrogen-like state. A state with no unpaired electron is spin-restricted. Each method has its own state of each charge, which is the lowest that it found, except that one with a spread carrier has to be 0.7 eV lower to count, and one with a carrier trapped elsewhere 0.5 eV. Charges that weren't tried can be lower, as the film itself can trap further carriers. A bond is any contact within 0.45 Å of the covalent radii's sum that no third atom bridges at over 80°. Formation energies have the Fermi level at the method's own valence edge, and exchange atoms with graphite and fcc Al. They leave out what the glass itself gained, where undoing the defect shows a gain. If the C held all the change, its formal valence would be the charge plus 3. An atom's spin or share is that in its Voronoi cell.", "charges_tried": ["+1", "0", "−1"], "site": "2 of 6", "place_angstrom": [5.61, 6.8, 5.37], "bonds_of_the_Al_that_was_there_in_r2scan": "O at 1.80, O at 1.83, O at 1.83, O at 1.91, N at 1.92 Å", "the_host_cells_atoms_by_number_of_bonds_in_r2scan": {"Al": {"4": 33, "5": 14, "6": 1}, "N": {"4": 16}, "O": {"2": 1, "3": 46, "4": 1}}, "structure_before_relaxing_made_from_the_r2scan_host": {"lattice_angstrom": [[10.83, -0.021, -0.147], [-0.018, 10.621, 0.015], [-0.146, 0.015, 10.441]], "positions_angstrom": {"Al1": [10.69, 5.09, 6.1], "Al2": [5.33, 10.4, 3.78], "Al3": [3.83, 0.73, 1.38], "Al4": [0.95, 2.64, 6.53], "Al5": [10.08, 8.61, 6.7], "Al6": [8.13, 3.46, 7.27], "Al7": [7.91, 5.09, 4.01], "Al8": [6.47, 2.72, 2.48], "Al9": [2.58, 6.71, 5.22], "Al10": [0.28, -0.1, 8.35], "Al11": [0.52, 5.83, 0.44], "Al12": [1.4, 1.16, 0.45], "Al13": [2.4, 9.8, 6.02], "Al14": [5.52, 9.74, 6.76], "Al15": [6.26, 5.84, 8.37], "Al16": [10.57, 10.01, 4.4], "Al17": [7.61, 9.39, 5.25], "Al18": [5.13, 4.28, 5.08], "Al19": [6.81, 8.02, 2.64], "Al20": [9.78, 3.62, 1.84], "Al21": [5.9, 6.08, 0.78], "Al22": [2.0, 3.89, 9.03], "Al23": [7.56, 3.8, 10.16], "Al24": [9.07, 10.27, 0.11], "Al25": [6.55, 1.73, 5.51], "Al26": [9.34, 2.59, 4.32], "Al27": [3.84, 0.28, 8.81], "Al28": [3.45, 6.28, -0.08], "Al29": [4.07, 6.45, 3.14], "Al30": [4.03, 7.61, 7.81], "Al31": [8.48, 0.0, 2.88], "Al32": [1.47, 7.63, 7.89], "Al33": [8.14, 0.36, 7.85], "Al34": [9.42, 7.2, 4.07], "Al35": [9.36, 6.21, 8.26], "Al36": [2.45, 9.14, 3.05], "Al37": [1.61, 2.55, 3.37], "Al38": [6.6, 0.96, -0.03], "Al39": [2.16, 9.0, 0.1], "Al40": [8.26, 7.08, 0.03], "Al41": [3.68, 1.49, 5.9], "Al42": [1.11, 5.94, 3.24], "Al43": [5.14, 3.01, 8.13], "Al44": [5.31, 8.86, -0.07], "Al45": [10.78, 8.47, 1.59], "Al46": [10.2, 2.21, 9.25], "Al47": [3.98, 3.88, 2.24], "N48": [4.31, 5.56, 1.53], "N49": [4.08, 5.74, 4.91], "N50": [10.48, 0.5, 9.99], "N51": [4.77, 9.23, 8.45], "N52": [2.74, 0.24, 10.27], "N53": [6.61, 7.81, 0.82], "N54": [2.71, 8.03, 6.5], "N55": [2.49, 7.31, 3.38], "N56": [9.31, 8.7, 5.09], "N57": [7.06, 0.17, 6.4], "N58": [6.74, 4.03, 8.42], "N59": [4.36, 10.44, 5.41], "N60": [8.26, 3.55, 3.0], "N61": [5.06, 2.73, 6.18], "N62": [-0.16, 6.99, 7.38], "N63": [7.04, 9.61, 3.5], "O64": [1.22, 4.16, 7.43], "O65": [0.57, 9.86, 6.54], "O66": [10.7, 7.27, 2.91], "O67": [7.95, 6.73, 3.15], "O68": [5.43, 3.91, 3.37], "O69": [5.04, 6.16, 9.61], "O70": [2.9, 0.61, 7.28], "O71": [1.05, 7.47, 0.61], "O72": [1.55, 9.93, 4.37], "O73": [9.31, 0.78, 4.34], "O74": [8.66, 2.04, 8.21], "O75": [3.65, 3.57, 8.73], "O76": [5.44, 7.45, 3.58], "O77": [5.31, 1.39, 8.89], "O78": [1.87, 5.15, 10.28], "O79": [1.11, 5.73, 5.05], "O80": [7.54, -0.07, 9.43], "O81": [1.16, 2.73, -0.46], "O82": [10.95, 5.01, 1.82], "O83": [4.59, 2.29, 1.76], "O84": [6.26, 1.41, 3.76], "O85": [10.7, 2.56, 2.94], "O86": [9.31, 8.52, 0.47], "O87": [3.93, 10.11, 2.73], "O88": [5.23, 6.51, 7.14], "O89": [6.66, 5.3, 5.25], "O90": [7.48, 5.35, 0.52], "O91": [7.72, 6.85, 8.64], "O92": [2.14, 1.5, 2.04], "O93": [9.98, 9.72, 2.68], "O94": [10.52, 3.32, 5.43], "O95": [9.37, 5.64, 4.89], "O96": [2.41, 4.09, 3.03], "O97": [6.35, 8.34, 5.93], "O98": [9.41, 3.28, 0.08], "O99": [9.66, 6.06, 9.97], "O100": [9.35, 4.68, 7.42], "O101": [9.41, 9.77, 7.85], "O102": [1.44, 9.54, 1.67], "O103": [2.12, 2.13, 5.17], "O104": [2.76, 6.8, 8.72], "O105": [6.78, 2.63, 0.64], "O106": [5.39, 10.5, 0.67], "O107": [8.13, 0.56, 1.3], "O108": [7.92, 2.83, 5.64], "O109": [3.71, 8.1, 0.36], "O110": [0.3, 1.59, 7.77], "O111": [1.25, 9.09, 8.89], "C112": [5.61, 6.8, 5.37]}}, "gap_in_hse06_ev": 4.77, "gap_in_r2scan_ev": 3.84, "levels": [{"charges": "+1/0", "above_valence_edge_in_hse06_ev": 4.3, "below_conduction_edge_in_hse06_ev": 0.47, "above_valence_edge_in_r2scan_ev": 3.49}, {"charges": "0/−1", "above_valence_edge_in_hse06_ev": 3.47, "below_conduction_edge_in_hse06_ev": 1.3, "above_valence_edge_in_r2scan_ev": 2.74}, {"charges": "+1/−1", "above_valence_edge_in_hse06_ev": 3.89, "below_conduction_edge_in_hse06_ev": 0.88, "above_valence_edge_in_r2scan_ev": 3.11}], "vertical_levels": [{"from_charge": "0", "to_charge": "+1", "above_valence_edge_in_hse06_ev": 2.17, "below_conduction_edge_in_hse06_ev": 2.6}, {"from_charge": "−1", "to_charge": "0", "above_valence_edge_in_hse06_ev": 0.11, "below_conduction_edge_in_hse06_ev": 4.66}], "u_by_charge_in_hse06_ev": {"0": -0.83}, "states_in_hse06": [{"charge": "+1", "unpaired_electrons": 0, "lowest_of_the_charges_tried_at_fermi_levels": "below 3.89 eV", "formation_energy_in_r2scan_ev": 3.12, "correction_included_in_hse06_ev": 0.23, "bonds_of_the_added_C": "O at 1.28, N at 1.29, O at 1.33 Å", "unpaired_electrons_tried_in_either_method": [0], "starts": {"HSE06": 1, "r²SCAN": 9}, "largest_force_ev_per_angstrom": 0.014, "relaxed_positions_of_atoms_that_moved_over_0.15_angstrom": {"Al2": [5.0, 9.35, 4.13], "Al3": [3.9, 0.65, 1.55], "Al4": [0.88, 2.5, 6.59], "Al7": [7.69, 5.01, 4.06], "Al8": [6.78, 2.79, 2.4], "Al9": [2.68, 6.62, 5.09], "Al10": [0.22, -0.21, 8.51], "Al12": [1.4, 1.0, 0.58], "Al13": [2.23, 9.57, 5.87], "Al14": [5.35, 9.91, 6.84], "Al15": [6.47, 5.83, 8.24], "Al16": [10.23, 10.0, 4.06], "Al17": [7.43, 9.4, 5.31], "Al18": [4.54, 3.89, 4.66], "Al20": [9.95, 3.68, 1.84], "Al21": [5.95, 6.09, 0.59], "Al22": [1.99, 3.63, 8.96], "Al23": [7.69, 3.84, 10.06], "Al24": [9.0, 10.34, 0.38], "Al27": [3.85, 0.43, 8.99], "Al28": [3.65, 5.56, -0.65], "Al29": [3.82, 7.06, 2.13], "Al31": [7.95, 0.29, 3.02], "Al34": [9.15, 7.2, 4.12], "Al36": [2.22, 9.2, 3.05], "Al37": [1.77, 2.45, 3.5], "Al41": [3.55, 1.47, 6.05], "Al42": [0.89, 6.23, 3.22], "Al45": [10.62, 8.5, 1.5], "Al47": [4.29, 3.84, 2.11], "N48": [4.31, 5.46, 1.22], "N49": [4.26, 5.62, 5.2], "N52": [2.76, 0.14, 10.42], "N54": [2.71, 7.88, 6.42], "N59": [3.95, 10.36, 5.62], "N60": [8.43, 3.66, 2.94], "N61": [4.98, 2.69, 6.03], "N63": [6.86, 9.55, 3.56], "O64": [1.32, 4.01, 7.38], "O65": [0.73, 9.75, 6.8], "O66": [10.42, 7.39, 2.93], "O67": [7.68, 6.68, 3.27], "O68": [5.75, 4.07, 3.29], "O69": [5.19, 6.25, 9.38], "O70": [3.06, 1.42, 7.73], "O71": [1.08, 7.43, 0.81], "O72": [1.19, 9.77, 4.36], "O75": [3.77, 3.96, 8.89], "O76": [5.06, 7.73, 3.19], "O77": [5.32, 1.52, 9.02], "O78": [1.78, 5.05, 10.03], "O81": [1.25, 2.56, -0.4], "O82": [11.15, 5.05, 1.83], "O83": [4.76, 2.21, 1.78], "O84": [6.74, 1.54, 3.67], "O85": [10.88, 2.67, 2.98], "O87": [3.77, 10.02, 2.93], "O88": [5.33, 6.51, 7.0], "O89": [6.54, 5.47, 5.52], "O90": [7.55, 5.42, 0.34], "O91": [7.84, 6.9, 8.5], "O93": [9.64, 9.82, 2.41], "O96": [3.15, 3.65, 3.51], "O97": [5.88, 8.61, 5.74], "O102": [1.26, 9.6, 1.65], "O103": [2.0, 1.96, 5.25], "O105": [6.82, 2.81, 0.58], "O107": [7.93, 0.77, 1.36], "O108": [7.89, 3.01, 5.58], "O109": [3.76, 8.15, 0.67], "O111": [1.21, 8.95, 9.05], "C112": [5.36, 5.9, 5.81]}}, {"charge": "0", "unpaired_electrons": 1, "carriers": "on or beside the defect", "formation_energy_in_r2scan_ev": 6.61, "bonds_of_the_added_C": "N at 1.36, O at 1.38, O at 1.42 Å", "atoms_with_most_spin": [{"atom": "C112", "spin": 0.64}], "unpaired_electrons_tried_in_either_method": [1], "starts": {"HSE06": 1, "r²SCAN": 19}, "largest_force_ev_per_angstrom": 0.028, "relaxed_positions_of_atoms_that_moved_over_0.15_angstrom": {"Al2": [5.01, 9.35, 4.15], "Al3": [3.9, 0.64, 1.56], "Al4": [0.89, 2.51, 6.61], "Al7": [7.68, 5.04, 4.13], "Al8": [6.81, 2.82, 2.44], "Al9": [2.71, 6.61, 5.07], "Al10": [0.23, -0.21, 8.51], "Al12": [1.4, 0.98, 0.61], "Al13": [2.23, 9.58, 5.87], "Al14": [5.35, 9.93, 6.86], "Al15": [6.44, 5.81, 8.18], "Al16": [10.24, 10.0, 4.07], "Al17": [7.43, 9.41, 5.32], "Al18": [4.6, 3.94, 4.75], "Al20": [9.95, 3.69, 1.87], "Al21": [5.96, 6.07, 0.61], "Al22": [2.0, 3.62, 8.98], "Al23": [7.7, 3.84, 10.09], "Al24": [9.0, 10.33, 0.38], "Al27": [3.85, 0.42, 9.0], "Al28": [3.68, 5.54, -0.65], "Al29": [3.83, 7.04, 2.14], "Al30": [4.1, 7.66, 7.67], "Al31": [7.95, 0.29, 3.03], "Al34": [9.15, 7.21, 4.13], "Al36": [2.22, 9.2, 3.05], "Al37": [1.79, 2.44, 3.52], "Al41": [3.56, 1.47, 6.07], "Al42": [0.89, 6.24, 3.23], "Al45": [10.62, 8.49, 1.5], "Al47": [4.28, 3.82, 2.16], "N48": [4.31, 5.44, 1.24], "N49": [4.22, 5.62, 5.19], "N52": [2.76, 0.13, 10.43], "N54": [2.7, 7.89, 6.41], "N59": [3.95, 10.37, 5.63], "N60": [8.44, 3.69, 2.99], "N63": [6.87, 9.55, 3.57], "O64": [1.33, 4.0, 7.42], "O65": [0.72, 9.77, 6.8], "O66": [10.42, 7.39, 2.93], "O67": [7.68, 6.7, 3.29], "O68": [5.74, 4.04, 3.28], "O69": [5.22, 6.19, 9.4], "O70": [3.06, 1.39, 7.74], "O71": [1.06, 7.44, 0.78], "O72": [1.19, 9.78, 4.36], "O75": [3.78, 3.93, 8.91], "O76": [5.06, 7.75, 3.18], "O77": [5.33, 1.51, 9.04], "O78": [1.79, 5.05, 10.04], "O81": [1.25, 2.55, -0.37], "O82": [11.15, 5.06, 1.83], "O83": [4.73, 2.2, 1.74], "O84": [6.75, 1.55, 3.68], "O85": [10.89, 2.68, 3.0], "O87": [3.77, 10.03, 2.94], "O88": [5.35, 6.52, 6.99], "O89": [6.51, 5.28, 5.51], "O90": [7.58, 5.4, 0.41], "O91": [7.84, 6.86, 8.52], "O93": [9.65, 9.82, 2.41], "O96": [3.18, 3.61, 3.55], "O97": [5.88, 8.66, 5.75], "O102": [1.26, 9.59, 1.65], "O103": [1.99, 1.94, 5.28], "O104": [2.9, 6.84, 8.71], "O105": [6.84, 2.8, 0.61], "O107": [7.94, 0.75, 1.37], "O109": [3.76, 8.13, 0.67], "O110": [0.25, 1.49, 7.87], "O111": [1.23, 8.95, 9.04], "C112": [5.41, 6.1, 5.64]}}, {"charge": "−1", "unpaired_electrons": 0, "carriers": "on or beside the defect", "lowest_of_the_charges_tried_at_fermi_levels": "above 3.89 eV", "formation_energy_in_r2scan_ev": 9.35, "correction_included_in_hse06_ev": 0.15, "bonds_of_the_added_C": "N at 1.26, O at 1.37, Al at 1.90 Å", "other_minima": [{"uncorrected_energy_over_this_in_hse06_ev": 0.06, "unpaired_electrons": 0}], "unpaired_electrons_tried_in_either_method": [0, 2], "starts": {"HSE06": 2, "r²SCAN": 26}, "largest_force_ev_per_angstrom": 0.007, "relaxed_positions_of_atoms_that_moved_over_0.15_angstrom": {"Al2": [5.06, 9.56, 3.88], "Al6": [8.08, 3.56, 7.07], "Al7": [8.01, 5.02, 4.11], "Al8": [6.67, 2.76, 2.48], "Al9": [2.43, 7.0, 5.16], "Al16": [10.38, 9.97, 4.14], "Al17": [7.5, 9.18, 5.35], "Al18": [5.64, 4.03, 5.26], "Al25": [6.78, 1.49, 5.41], "Al29": [3.98, 6.59, 3.05], "Al31": [8.13, 0.15, 2.98], "Al36": [2.26, 9.22, 3.03], "Al41": [3.79, 1.38, 5.87], "Al42": [0.96, 6.08, 3.24], "Al45": [10.65, 8.46, 1.49], "Al47": [4.16, 3.88, 2.39], "N49": [4.02, 6.14, 4.92], "N55": [2.35, 7.38, 3.32], "N59": [4.26, 10.25, 5.43], "N60": [8.41, 3.61, 2.99], "N61": [5.27, 2.46, 6.14], "N63": [6.95, 9.5, 3.61], "O65": [0.62, 9.88, 6.71], "O66": [10.51, 7.3, 2.85], "O67": [7.74, 6.67, 3.34], "O68": [5.67, 4.0, 3.47], "O72": [1.35, 9.88, 4.39], "O73": [9.38, 0.77, 4.2], "O76": [5.11, 7.87, 3.22], "O83": [4.73, 2.28, 1.93], "O84": [6.82, 1.42, 3.63], "O86": [9.29, 8.51, 0.3], "O87": [3.77, 10.11, 2.78], "O88": [4.87, 6.17, 7.06], "O89": [7.21, 4.69, 5.66], "O93": [9.71, 9.68, 2.51], "O94": [10.66, 3.35, 5.35], "O96": [2.63, 4.03, 3.18], "O97": [6.23, 8.23, 6.09], "O102": [1.28, 9.59, 1.63], "O108": [8.21, 2.47, 5.69], "C112": [4.73, 5.6, 5.82]}}]}